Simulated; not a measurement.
{"what": "The passage of one Rh atom through monolayer 1H-WS₂ with one W vacancy.", "series": ["Metals through monolayer 1H-WS₂ with one W vacancy (the metal changes)", "Rh through openings in monolayer 1H-WS₂ (the opening changes)", "Rh through sheets with one metal vacancy (the sheet changes)"], "method": "Plane-wave PAW DFT in our DFT code, with a smooth cutoff about 450 eV, Gaussian smearing of 0.01 eV, a dipole correction and a search for lower electronic states at each minimum and top. Structures, and every value that names no other method, are from r²SCAN+rVV10 on Γ alone, at its own lattice constant. The values of HSE06+rVV10, rev-vdW-DF2, RPBE are single points at those structures, and not their own minima or saddles. HSE06's rVV10 has our DFT code's own fitted damping. RPBE has no dispersion. Each value under energies includes the change that r²SCAN+rVV10 gave on a Γ-centred 3×3 k-mesh. The periodic cell is neutral, with one guest, and the sheet free-standing, with no substrate, metal film or field. Energies are static, with no zero-point or thermal terms, and with collinear spin and no spin–orbit coupling.", "search": "The learned potential PET-MAD-S 1.6 proposed the structures: it dropped the atom on up to ten spots of each face (or of one, where they're alike) and put it at 16 random places in the sheet, all within 2.4 Å of the defect's middle, and relaxed 5 ways through, of which 1 had its minima relaxed in DFT. The minima and tops given here were then relaxed in r²SCAN+rVV10, with every atom free and the cell fixed, the tops by a climbing elastic band. The atom was also dropped into the widest channel in r²SCAN+rVV10 itself. The path is the lowest over all those hops, which may be joined through copies by symmetry. Hops that looked far lower than the highest weren't climbed. No search was made for a path on which one of the sheet's atoms goes on in the guest's place, so a lower route may exist. Bands were split at their relaxed dips, which then count as stops.", "lab_check": "The barriers are unchecked, as we found no measured one for a metal's passage through a known opening. Against related measurements, mostly on supported sheets or bulk crystals, r²SCAN+rVV10 missed two of our marks. Taking a top under the free atom's energy plus 0.3 eV as passable, it gave 4 of 5 reported outcomes (3 of them inferred with DFT's help), but not the only one that was blocked, Au at bilayer silica. For K on graphene it gave a binding 46% (0.46 eV) stronger, and a height just over 7% lower, than those on graphite, against marks of 25% and 7%. It met our marks on 6 bond lengths in graphene's holes (1.2% off on average; 4 are EXAFS fits of N-doped carbon powders) and on adatoms' sites and magnetism (5 of 6 right, but not Co's site).", "known_errors": "The search can miss a lower path or minimum. A second one, with other random starts and twice the effort, moved 5 of 58 random cases' barriers by over 0.1 eV: one down by 0.4 eV (53%), and four up by 8 to 14%. Another learned potential led DFT to a barrier over 0.1 eV lower in 2 of 27 (by 4 to 5%), and to such a deeper minimum in 1 of 28 (by 7% of its binding). Cells about twice as large moved 10 barriers by 0.05 eV on average (1.5% of their mean, but 45% of the smallest), and their binding energies by up to 7%, though the cases that depend most on the k-mesh weren't among them. In 4 cases VASP, on the same structures, differed by up to 0.02 eV in the barrier (at most 8%) and up to 0.13 eV in the binding energy (29% of that one).", "definitions": "A minimum counts if the guest has pulled none of the sheet's atoms from its place and lies within 3.2 Å of the defect's axis, or else only where no other was found. A landing is the lowest such one that an atom dropped from that side relaxed into, which can lie within the sheet, or at which the proposed paths stopped at over 2.1 Å from the middle on that side, if the way from there has the same top. A barrier is the path's top over that landing, so it leaves out the energy to get away again afterwards. The binding energy is the free atom's and the empty sheet's, less that of the deepest minimum that counts, which needn't lie on the path. A height is over the sheet's middle plane, as that lies about the atom. The solid metal is fcc Rh. Where the atom slides on from such a landing, over humps of under 0.1 eV, to a minimum that still lies over 0.2 Å on its side, that is the landing instead.", "empty_sheet": {"cell": "W26S54", "unstrained_lattice_constant_A": 3.17, "faces_are_alike": true, "widest_straight_channel_radius_to_the_nuclei_A": 1.91, "cell_moment_muB": {"r²SCAN+rVV10": 0.0, "HSE06+rVV10": 0.0, "rev-vdW-DF2": 0.0, "RPBE": 0.0}, "highest_filled_and_lowest_empty_level_from_the_upper_vacuum_eV": {"r²SCAN+rVV10": [-5.85, -5.22], "HSE06+rVV10": [-6.18, -5.13]}, "about": "This is the lowest form that was found from starts near the plain cut. One whose atoms have hopped to other sites could be lower.", "largest_move_as_the_opening_relaxed_A": 0.09}, "free_atom_moment_muB": {"r²SCAN+rVV10": 3.0, "HSE06+rVV10": 3.0, "rev-vdW-DF2": 3.0, "RPBE": 3.0}, "outcome": "From above the atom can stop at a height of 2.3 Å, but a way that never rises more than 0.1 eV above that leads on to a minimum that is 3.73 eV lower, in r²SCAN+rVV10 on the coarser k-mesh. So that minimum is taken as the landing. In r²SCAN+rVV10 the opening holds the atom 6.2 eV more tightly than the perfect sheet does, so getting away costs more than passing.", "energies": {"barrier_from_above_eV": {"r²SCAN+rVV10": 0.18, "HSE06+rVV10": 0.19, "rev-vdW-DF2": 0.17, "RPBE": 0.18}, "binding_energy_eV": {"r²SCAN+rVV10": 8.84, "HSE06+rVV10": 8.92, "rev-vdW-DF2": 8.9, "RPBE": 7.63}, "top_over_the_free_atom_eV": {"r²SCAN+rVV10": -8.66, "HSE06+rVV10": -8.73, "rev-vdW-DF2": -8.72, "RPBE": -7.45}, "deepest_minimum_over_the_solid_metal_eV": {"r²SCAN+rVV10": -3.05}, "top_over_the_solid_metal_eV": {"r²SCAN+rVV10": -2.87}, "deepest_minimum_over_an_adatom_on_the_perfect_sheet_eV": {"r²SCAN+rVV10": -6.16, "HSE06+rVV10": -6.53, "rev-vdW-DF2": -5.91, "RPBE": -5.58}, "top_over_an_adatom_on_the_perfect_sheet_eV": {"r²SCAN+rVV10": -5.98, "HSE06+rVV10": -6.34, "rev-vdW-DF2": -5.73, "RPBE": -5.4}}, "agreement": {"barrier_from_above": "The 4 functionals span 0.02 eV (11% of r²SCAN+rVV10's value), and agree on the sign.", "binding_energy": "The 4 functionals span 1.29 eV (15% of r²SCAN+rVV10's value), and agree on the sign.", "top_over_the_free_atom": "The 4 functionals span 1.28 eV (15% of r²SCAN+rVV10's value), and agree on the sign."}, "landing_from_above": {"height_A": 0.22, "nearest_neighbours_A": {"S": [2.28, 2.32, 2.32, 2.4, 2.45], "W": [2.83, 2.9, 3.08]}, "guest_hirshfeld_moment_muB": 0.11, "guest_bader_charge_e": 0.36, "largest_move_of_a_sheet_atom_A": 0.28, "cell_moment_muB": {"r²SCAN+rVV10": 1.0, "HSE06+rVV10": 1.0, "rev-vdW-DF2": 1.0, "RPBE": 1.0}, "highest_filled_and_lowest_empty_level_from_the_upper_vacuum_eV": {"r²SCAN+rVV10": [-5.3, -4.79], "HSE06+rVV10": [-5.61, -4.62]}}, "top_of_the_path": {"height_A": -0.0, "nearest_neighbours_A": {"S": [2.3, 2.3, 2.35, 2.35], "W": [2.77, 2.87, 3.08]}, "guest_hirshfeld_moment_muB": 0.11, "guest_bader_charge_e": 0.34, "largest_move_of_a_sheet_atom_A": 0.09, "cell_moment_muB": {"r²SCAN+rVV10": 1.0, "HSE06+rVV10": 1.0, "rev-vdW-DF2": 1.0, "RPBE": 1.0}, "highest_filled_and_lowest_empty_level_from_the_upper_vacuum_eV": {"r²SCAN+rVV10": [-5.35, -4.84], "HSE06+rVV10": [-5.66, -4.67]}, "energy_of_bending_the_sheet_alone_eV": 0.24}, "path": {"about": "From above to below, in r²SCAN+rVV10, without the finer mesh. Energies count from the landing from above, and the images' include the smearing's entropy.", "steps": [{"minimum_eV": 0.0, "height_A": 0.22, "nearest_neighbours_A": {"S": [2.28, 2.32, 2.32, 2.4, 2.45], "W": [2.83, 2.9, 3.08]}}, {"hop": "climbed", "top_eV": 0.16, "images_height_A": [0.22, 0.16, -0.0, -0.16, -0.22], "images_eV": [0.0, 0.05, 0.16, 0.05, 0.0], "images_cell_moment_muB": [1.0, 1.0, 1.0, 1.0, 1.0]}, {"minimum_eV": 0.0, "height_A": -0.22, "nearest_neighbours_A": {"S": [2.28, 2.32, 2.32, 2.4, 2.45], "W": [2.83, 2.9, 3.08]}}], "crosses_this_far_from_the_axis_A": 0.5}, "structures": {"about": "Cartesian positions in Å, from r²SCAN+rVV10, of the guest and of 24 of the sheet's atoms about its way.", "cell": [[14.265, 8.236, 0.0], [-14.265, 8.236, 0.0], [0.0, 0.0, 17.0]], "empty": ["W 3.18 -0.07 0.00", "S 4.80 -0.94 1.56", "S 4.80 -0.94 -1.56", "S -3.12 1.80 1.54", "S -3.12 1.80 -1.54", "S 1.66 -0.96 1.56", "S 1.66 -0.96 -1.56", "W -1.53 2.79 0.00", "S 0.00 1.92 1.56", "S 0.00 1.91 -1.56", "W 1.53 2.79 0.00", "S 3.12 1.80 1.54", "S 3.12 1.80 -1.54", "S 1.59 4.62 1.56", "S 1.59 4.62 -1.56", "W -1.65 -2.72 0.00", "S 0.00 -3.61 1.54", "S 0.00 -3.61 -1.54", "W 1.65 -2.72 0.00", "S 3.21 -3.69 1.56", "S 3.21 -3.69 -1.56", "W -3.18 -0.07 0.00", "S -1.66 -0.96 1.56", "S -1.66 -0.96 -1.56"], "landing_from_above": ["Rh 0.43 0.10 0.25", "W 3.25 -0.04 0.09", "S 4.85 -0.94 1.63", "S 4.79 -0.92 -1.52", "S -3.19 1.79 1.51", "S -3.17 1.86 -1.61", "S 1.77 -1.01 1.73", "S 1.65 -0.91 -1.45", "W -1.62 2.78 0.01", "S -0.02 1.90 1.65", "S -0.03 1.75 -1.43", "W 1.57 2.77 0.07", "S 3.19 1.84 1.62", "S 3.16 1.81 -1.48", "S 1.59 4.61 1.60", "S 1.58 4.55 -1.53", "W -1.65 -2.71 -0.13", "S -0.05 -3.59 1.51", "S 0.03 -3.60 -1.58", "W 1.65 -2.73 0.04", "S 3.21 -3.69 1.58", "S 3.21 -3.66 -1.53", "W -3.24 -0.01 -0.13", "S -1.54 -0.85 1.35", "S -1.81 -1.01 -1.79"], "top_of_the_path": ["Rh 0.48 0.13 0.00", "W 3.25 -0.05 0.00", "S 4.82 -0.93 1.57", "S 4.82 -0.93 -1.57", "S -3.18 1.82 1.56", "S -3.18 1.82 -1.56", "S 1.72 -0.96 1.61", "S 1.72 -0.96 -1.61", "W -1.62 2.77 0.00", "S -0.01 1.83 1.54", "S -0.01 1.83 -1.54", "W 1.56 2.78 0.00", "S 3.17 1.82 1.55", "S 3.17 1.82 -1.55", "S 1.59 4.59 1.57", "S 1.59 4.59 -1.57", "W -1.66 -2.71 0.00", "S -0.01 -3.60 1.54", "S -0.01 -3.60 -1.54", "W 1.65 -2.72 0.00", "S 3.21 -3.67 1.56", "S 3.21 -3.67 -1.56", "W -3.23 -0.01 0.00", "S -1.69 -0.95 1.57", "S -1.69 -0.95 -1.57"]}, "run_times": ["relaxation with r²SCAN+rVV10 in our DFT code (3 atoms): 5 s on 8 vCPUs (AMD EPYC).", "starting structures, relaxed by the learned potential PET-MAD-S 1.6 (80 atoms): 46 s on 4 vCPUs (AMD EPYC).", "r²SCAN+rVV10 relaxations in our DFT code, with searches for lower electronic states, 25 runs (80 to 81 atoms): 65 to 825 s each on 16 vCPUs (AMD EPYC).", "a search for resting places and paths, by the learned potential PET-MAD-S 1.6 (81 atoms): 474 s on 8 vCPUs (AMD EPYC).", "r²SCAN+rVV10 climbing elastic band in our DFT code, with a search for lower electronic states at its top, 2 runs (81 atoms): 499 to 1,151 s each on 16 vCPUs (AMD EPYC).", "single points in our DFT code, with searches for lower electronic states, by r²SCAN+rVV10, rev-vdW-DF2, RPBE, 4 runs (1 to 81 atoms): 60 to 574 s each on 16 vCPUs (AMD EPYC).", "HSE06+rVV10 single point in our DFT code, started from r²SCAN+rVV10's, with searches for lower electronic states, 3 runs (1 to 81 atoms): 14 to 30 s each on one H200.", "HSE06+rVV10 single point in our DFT code, started from r²SCAN+rVV10's, with searches for lower electronic states (81 atoms): 36 s on one H100.", "single points in our DFT code, with searches for lower electronic states, by r²SCAN+rVV10 (80 atoms): 118 s on 16 vCPUs (AMD EPYC).", "r²SCAN+rVV10 relaxation of the solid metal in our DFT code (1 atoms): 10 s on 8 vCPUs (AMD EPYC)."]}